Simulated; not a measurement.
{"material": "amorphous W₇₈Al₂₂", "nominal_atomic_percent": {"Al": 22.0, "W": 78.0}, "how_its_cells_were_made": "The learned potential PET-MAD-S 1.6 cooled 6 melts of about 100 atoms (starting temperature 3300 to 3400 K) at 37 to 340 K/ps, with its pressure corrected to DFT's, to 45% of their starting temperature, and then to 300 K in a few ps. VASP, in r²SCAN at one k-point, without spin, then relaxed each glass's atoms and volume at 0 K. So fast a quench leaves more disorder than a real glass has, and the composition may really crystallise or unmix.", "cell": "Number 1 of 5. One cell's values scatter about the glass's.", "atoms_in_the_cell": {"Al": 22, "W": 78}, "structure": {"method": "A learned potential's quench, relaxed in r²SCAN by VASP.", "cubic_cell_side_angstrom": 11.717, "positions_angstrom": {"Al": [[7.51, 0.53, 9.94], [4.14, 5.44, 2.4], [7.82, 3.61, 8.34], [7.07, 10.57, 7.86], [11.05, 10.41, 9.99], [7.21, 1.12, 4.63], [10.68, 3.15, 0.06], [9.63, 5.84, 6.72], [5.94, 10.47, 4.33], [9.28, 7.23, 2.08], [8.14, 8.2, 7.49], [2.24, 6.71, 0.9], [5.93, 8.27, 9.51], [4.85, 3.8, 7.14], [4.68, 0.5, 0.06], [11.03, 11.02, 5.68], [10.74, 6.72, 4.02], [2.52, 9.1, 2.08], [5.04, 0.93, 2.97], [9.33, 2.82, 4.8], [1.9, 7.07, 8.25], [6.15, 4.4, 0.56]], "W": [[9.37, 9.66, 0.84], [1.96, 11.46, 6.15], [9.77, 0.49, 3.64], [3.49, 7.04, 10.24], [10.75, 3.9, 2.79], [10.55, 3.05, 7.28], [7.61, 11.38, 2.33], [0.76, 9.52, 7.67], [8.57, 9.25, 9.98], [10.28, 7.48, 11.23], [4.5, 6.57, 7.69], [8.8, 5.03, 0.8], [10.2, 8.57, 5.97], [9.93, 1.69, 9.43], [10.78, 7.57, 8.65], [11.69, 1.55, 2.01], [8.75, 2.47, 2.03], [6.6, 10.13, 11.56], [8.11, 3.07, 10.92], [3.66, 4.67, 11.41], [3.79, 9.7, 11.15], [8.25, 6.31, 9.36], [5.32, 5.84, 4.96], [0.87, 9.0, 4.61], [3.41, 1.49, 8.09], [7.95, 7.62, 4.69], [4.56, 10.83, 6.84], [9.73, 10.41, 7.86], [5.0, 11.45, 9.39], [8.28, 10.31, 5.42], [2.56, 0.12, 1.36], [1.95, 2.84, 6.38], [7.03, 3.47, 5.8], [6.75, 6.27, 2.47], [1.19, 8.44, 10.46], [2.4, 1.46, 3.69], [3.46, 9.13, 8.47], [0.49, 7.0, 6.15], [1.69, 3.98, 3.34], [3.09, 8.2, 5.89], [3.37, 10.69, 4.1], [7.2, 8.86, 2.37], [9.48, 0.51, 0.12], [0.09, 8.17, 1.98], [8.43, 5.1, 4.12], [1.85, 6.64, 3.66], [7.54, 7.4, 0.0], [4.47, 1.36, 5.59], [5.45, 2.71, 10.01], [9.96, 9.47, 3.44], [2.94, 1.98, 10.59], [0.34, 10.42, 0.66], [6.26, 1.43, 7.56], [5.78, 5.44, 9.86], [0.18, 0.65, 7.93], [0.03, 1.76, 5.02], [0.43, 5.03, 7.82], [6.44, 3.59, 3.11], [8.97, 0.99, 6.7], [6.96, 5.89, 7.01], [0.64, 11.1, 3.28], [11.59, 4.48, 5.24], [5.04, 7.54, 0.68], [4.87, 10.21, 1.89], [10.18, 4.7, 9.66], [4.07, 2.81, 1.5], [2.65, 5.39, 6.02], [3.01, 4.46, 8.8], [0.96, 5.64, 10.44], [11.47, 5.67, 1.04], [1.56, 3.29, 0.76], [2.03, 11.18, 9.59], [0.41, 0.96, 11.1], [5.7, 8.55, 6.16], [6.76, 1.58, 0.82], [4.06, 3.57, 4.32], [4.81, 8.03, 3.57], [0.79, 2.96, 9.38]]}}, "density": {"method": "The volume that VASP's r²SCAN gave after the learned potential's quench.", "known_error": "Against 31 measured amorphous metals it was 3% high on average, and its root-mean-square error in a change was 9%.", "g_per_cm3": 15.4}, "resistivity": {"method": "Calculated by the Kubo–Greenwood formula, in r²SCAN without spin, by our plane-wave PAW DFT code, at 500 eV on a shifted 3×3×3 mesh. The formula's delta function is broadened to a half-width of 0.1 eV at 1/e of its height. The conductivity is averaged over the axes. The structure is VASP's relaxed one, with no thermal motion, so the temperature enters only by the Fermi function. Spin–orbit coupling, localisation beyond the cell, and a real sample's impurities, voids and surfaces are left out.", "known_error": "It narrowly missed our bar on 93 measured amorphous metals with under 40% of Mn, Fe and Co. It was about 10% low on average, and the root-mean-square error of the logarithm was 26% (32% among films), against 53% for one constant. By a split made afterwards, the 71 that are based on transition metals give 21% against 28%, with 83% of clearly different pairs in the right order, where our bar is 85%. All ten that measure over 300 µΩ cm came out at 0.4 to 0.7 of that. Only one of the 93 held nitrogen, and none was a boride or phosphide of an early transition metal.", "cautions": ["Some of these results are doubtful; see the notes after them."], "at_300_k_microohm_cm": 169.0, "at_other_broadenings_microohm_cm": {"0.05 eV": 170.0, "0.2 eV": 166.0, "0.4 eV": 157.0}, "notes_on_the_results": {"cautions": ["In this cell, Bragg reflections are stronger than in most of our glasses, and such partial order can lower the resistivity.", "Among the checked alloys that were calculated at 100 to 200 µΩ cm, one constant did as well as this method (22%), so a small difference from another such alloy may not be real."]}}, "density_of_states": {"method": "Our sums over the same levels, in r²SCAN without spin, by our plane-wave PAW DFT code, each broadened by exp(−x²/s²) with s = 0.15 eV, and counting both spins.", "known_error": "It wasn't checked against measurements. A measured Sommerfeld coefficient is larger than the bare one, by the electrons' coupling to vibrations and spins.", "at_the_fermi_level_per_ev_and_atom": 0.56}, "run_times": ["r²SCAN ground state and Kubo–Greenwood sums in our DFT code (100 atoms): 212 s on 16 vCPUs (AMD EPYC)."]}